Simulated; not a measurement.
{"formula": "Y2In9Sn", "space_group": "P4/mmm", "property": "Mössbauer parameters", "of": {"nucleus": "119Sn"}, "method": {"name": "r²SCAN", "program": "dft", "known_error": "In our tests its isomer shifts missed 27 measured ones by 0.12 mm/s on average, and its splittings were typically a quarter off, and too large for tin(II)."}, "notes": ["The parameters are for atoms at rest. Velocities are for the γ ray of 23.87 keV. The splitting has the sign of eQVzz, for the excited level's tabulated quadrupole moment Q of −132 mb (Stone, IAEA, INDC(NDS)-0833, 2021).", "The isomer shift is against CaSnO₃ or SnO₂, from the density at the nucleus by a straight line that is fitted to the measured shifts of 27 sites. How well it ranks similar crystals hasn't been tested.", "Spin–orbit coupling is left out, which can move the gradients at and beside In and Sn. In our tests it moved some heavy elements' by next to nothing, and Bi's in Bi₂Se₃ by over half.", "The remaining notes are on the crystal's structure and ground state.", "r²SCAN puts grey tin, the reference for Sn, about 0.1 eV per atom too far below white tin, the metal (against the real difference in Mehl et al., arXiv:2010.07168). So a metal's formation energy can be about 0.1 eV too high for each Sn atom, as our fit to measured intermetallics also finds, with a wide scatter. That changes its energy above the hull only where elemental Sn is a competing phase."], "structure": {"cell": {"a": 4.636, "c": 14.115}, "sites": [["Y", "2g", 0, 0, 0.3392], ["In", "1c", 0.5, 0.5, 0], ["In", "2e", 0, 0.5, 0.5], ["In", "2h", 0.5, 0.5, 0.3364], ["In", "4i", 0, 0.5, 0.1695], ["Sn", "1a", 0, 0, 0]], "relaxed_in": "r²SCAN", "starting_structure": "a calculated one from the Alexandria database"}, "values": {"sites": {"Sn": {"isomer_shift_mm_per_s": 2.95, "quadrupole_splitting_mm_per_s": -0.69, "Vzz_1e21_V_per_m2": 8.33, "asymmetry": 0, "Vzz_axis": "along c"}}}, "ground_state": {"method": "r²SCAN", "program": "dft", "energy_above_hull_meV_per_atom": 59, "magnetic_order": "none"}, "notes_on_the_results": {"notes": ["By Löwdin's projections, Sn's valence shell holds 1.60 s and 2.16 p electrons, of which the p orbital along the axis of Vzz holds 0.65 electrons, and the two across it 0.76 each on average. These counts move charge from anions to cations, so they compare only between sites with like neighbours, and to about 0.03 electron. In our tests an imbalance of under 0.2 electron followed the gradient poorly. In a few test crystals an s electron was worth about +3.6 mm/s of shift, and a p electron −0.4."]}, "run_times": {"this_property": ["r²SCAN single point with electric field gradients (12 atoms, 588 k-points): 10 s on 16 vCPUs (AMD EPYC).", "r²SCAN single point with electric field gradients (12 atoms, 288 k-points): 24 s on 4 vCPUs (AMD EPYC).", "r²SCAN single point (12 atoms, 288 k-points): 34 s on 4 vCPUs (AMD EPYC).", "Together these used 6.5 vCPU-minutes."]}}